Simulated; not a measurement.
{"formula": "C6H12Ga4O18P6", "space_group": "P-1", "property": "band gap under pressure", "method": {"name": "r²SCAN+rVV10, from cells of slightly less and more volume with the shape and atoms relaxed, at 0 K", "program": "dft", "known_error": "In our tests of r²SCAN on nine mostly stiff crystals without moments, the gap's dE/d ln V was on average 1.0 eV from the measured one and its dE/dP 7 meV per GPa, though a soft crystal's error per GPa can be many times that."}, "notes": ["The remaining notes are on the crystal's structure and ground state.", "The gap in r²SCAN+rVV10 is typically 20 to 30% too narrow, by our tests."], "values": {"gap_slope_with_pressure_meV_per_GPa": 51.8, "gap_slope_with_log_volume_eV": -1.95, "least_direct_gap_slope_with_log_volume_eV": -1.07, "hydrostatic_bulk_modulus_GPa": 37.7}, "structure": {"cell": {"a": 5.083, "b": 7.991, "c": 12.293, "alpha": 91.52, "beta": 100.61, "gamma": 90.55}, "sites": [["Ga", "2i", 0.0051, 0.1147, 0.2389], ["Ga", "2i", 0.4569, 0.4408, 0.6901], ["H", "2i", -0.0298, 0.3863, 0.9596], ["H", "2i", 0.0589, 0.8334, 0.042], ["H", "2i", 0.2386, 0.8944, 0.4882], ["H", "2i", 0.4318, 0.1421, 0.9466], ["H", "2i", 0.4148, 0.9839, 0.6131], ["H", "2i", 0.4642, 0.3608, 0.9487], ["C", "2i", 0.0534, 0.2709, 0.9318], ["C", "2i", 0.3535, 0.2578, 0.9775], ["C", "2i", 0.4382, 0.934, 0.5316], ["P", "2i", 0.004, 0.7331, 0.2169], ["P", "2i", 0.3646, 0.2512, 0.4494], ["P", "2i", 0.4416, 0.2592, 0.1256], ["O", "2i", 0.0889, 0.2062, 0.3764], ["O", "2i", 0.1111, 0.0997, 0.7483], ["O", "2i", 0.1454, 0.4156, 0.7475], ["O", "2i", 0.2567, 0.7761, 0.8517], ["O", "2i", 0.2904, 0.1106, 0.1662], ["O", "2i", 0.3029, 0.7296, 0.2642], ["O", "2i", 0.3046, 0.3153, 0.5587], ["O", "2i", 0.3725, 0.4268, 0.1726], ["O", "2i", 0.475, 0.6308, 0.6097]], "relaxed_in": "r²SCAN+rVV10", "starting_structure": "a measured one from the Crystallography Open Database"}, "ground_state": {"method": "r²SCAN+rVV10", "program": "dft", "energy_above_hull_meV_per_atom": 9, "band_gap_eV": 5.5, "magnetic_order": "none"}, "notes_on_the_results": {"notes": ["With 2% less and more volume (steps of 0.02 in ln V), and the shape and atoms relaxed, the pressure changes by +0.80 and −0.71 GPa, which is a bulk modulus of 37.7 GPa. Each 1% of volume changes a by 0.51%, b by 0.30% and c by 0.26%, and the angles too.", "The r²SCAN+rVV10 gap changes by +39 meV when squeezed and by −39 meV when stretched, so dE/d ln V is −1.95 eV and dE/dP is 51.8 meV per GPa.", "The least direct gap changes by +18 meV when squeezed and by −25 meV when stretched, so its dE/d ln V is −1.07 eV and its dE/dP is 28.5 meV per GPa."]}, "run_times": {"this_property": ["r²SCAN+rVV10 relaxation in a fixed cell, 11 runs (46 atoms, 96 k-points): from 54 s (4 steps) to 1.7 min (8 steps) on 16 vCPUs (AMD EPYC), summing to 15 min.", "r²SCAN+rVV10 single point with band energies, 3 runs (46 atoms, 24 k-points, bands at 37 k-points): 16 s each on 16 vCPUs (AMD EPYC), summing to 48 s.", "Together these used 4.2 vCPU-hours."]}}